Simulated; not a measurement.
{"formula": "Pd2Au2Zn5", "space_group": "P-1", "property": "Mössbauer parameters", "of": {"nucleus": "197Au"}, "method": {"name": "r²SCAN", "program": "dft", "known_error": "Those of linear gold(I) were 11 to 38% too small, and those of square-planar gold(III) up to 1.9 mm/s off, most of all where the measured one is near zero."}, "notes": ["Spin–orbit coupling is left out, which can move the gradients at and beside Au. In our tests it moved some heavy elements' by next to nothing, and Bi's in Bi₂Se₃ by over half."], "structure": {"cell": {"a": 4.734, "b": 4.849, "c": 6.202, "alpha": 83.56, "beta": 73.96, "gamma": 78.75}, "sites": [["Pd", "2i", 0.164, 0.1864, 0.5739], ["Au", "2i", 0.2271, 0.4141, 0.1214], ["Zn", "1a", 0, 0, 0], ["Zn", "2i", 0.3178, 0.6542, 0.6601], ["Zn", "2i", 0.4094, 0.8715, 0.2306]], "relaxed_in": "r²SCAN", "starting_structure": "a calculated one from the Alexandria database"}, "values": {"sites": {"Au": {"isomer_shift_mm_per_s": null, "quadrupole_splitting_mm_per_s": -0.7, "Vzz_1e21_V_per_m2": -6.43, "asymmetry": 0.42, "Vzz_axis": "towards a neighbouring Zn"}}}, "ground_state": {"method": "r²SCAN", "program": "dft", "energy_above_hull_meV_per_atom": 42, "magnetic_order": "none"}, "notes_on_the_results": {"notes": ["The parameters are for atoms at rest. Velocities are for the γ ray of 77.3 keV. The splitting has the sign of eQVzz, for the ground level's tabulated quadrupole moment Q of +547 mb (Stone, IAEA, INDC(NDS)-0833, 2021).", "At Au the isomer shift comes out as +1.97 mm/s.", "By Löwdin's projections in the DFT code, Au's d orbitals hold 9.77 electrons, and dxy + dx²−y² − (dxz + dyz)/2 − dz² is +0.01, with z along the axis of Vzz. These counts move charge from anions to cations, so they compare only between sites with like neighbours, and to about 0.03 electron. A positive imbalance makes Vzz more positive, but uneven p orbitals, which aren't counted, often outweigh it.", "The isomer shift is against a source in Pt, from the density at the nucleus by a straight line that is fitted to the measured shifts of 12 sites. It misses those by nearly a fifth of their range, so the shift isn't given as a value."]}, "run_times": {"this_property": ["r²SCAN single point with electric field gradients (9 atoms, 3,230 k-points): 97 s on 16 vCPUs (Intel Xeon).", "r²SCAN single point with electric field gradients on a coarser k-mesh as a check (9 atoms, 1,540 k-points): 62 s on 16 vCPUs (Intel Xeon).", "r²SCAN single point (9 atoms, 720 k-points): 31 s on 16 vCPUs (AMD EPYC).", "Together these used 51 vCPU-minutes."]}}